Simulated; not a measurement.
{"formula": "Ag3InAl2Se6", "space_group": "I-4", "property": "surface energy and band edges", "of": {"face": "(1 0 5)", "terminations": ["Ag, with Se at 0.25 Å and Ag at 0.35 Å beneath it as cut", "AlSe, with Se at 0.27 Å beneath it as cut"]}, "method": {"name": "r²SCAN+rVV10 on a slab, with HSE06 for the band edges that are marked so", "program": "dft", "known_error": "In our tests on ten faces, ionisation energies were on average 0.4 eV off in HSE06 and 0.8 in r²SCAN, and up to 1.1 and 1.7 too low (MgO), and seven faces' affinities 0.3 and 0.4 eV off on average, and up to 0.9 and 1.2; the surface energy is untested."}, "notes": ["The band edges are the crystal's own, and leave out the face's states in the gap, which either side may hold.", "The cut breaks 5.2 Ag–Se (2.64 to 2.66 Å), 2.2 Al–Se (2.39 to 2.40 Å) and 1.5 In–Se (2.59 Å) bonds per nm², for the two new faces together.", "The slab's two sides differ, so its energy and stress are their means, and any pair of numbers is in the order of the terminations.", "The slab is bare and stoichiometric. A learned potential (PET-OMat) chose its cut and starting positions, from which r²SCAN+rVV10 relaxed it, with its middle held. A reconstruction may have been missed.", "The remaining notes are on the crystal's structure and ground state.", "r²SCAN+rVV10 puts Cu's and Ag's filled d levels too high, so such a compound's gap is typically 0.6 to 1.1 eV too narrow, and can close."], "caution": "Some of these results are doubtful; see the notes after them.", "values": {"mean_surface_energy_J_per_m2": 0.54, "ionisation_energy_eV": [5.8, 5.94], "electron_affinity_eV": [4.56, 4.7], "ionisation_energy_hse06_eV": [6.15, 6.31], "electron_affinity_hse06_eV": [4.34, 4.5], "filled_surface_states_above_valence_top_eV": 0.26, "mean_tensile_surface_stress_averaged_over_directions_N_per_m": 0.4, "outer_atoms_move_out_from_slab_middle_A": [{"Ag": -0.8}, {"Al": -0.89, "Se": -0.12}]}, "structure": {"cell": {"a": 6.024, "c": 33.53}, "sites": [["Ag", "2a", 0, 0, 0], ["Ag", "2c", 0, 0.5, 0.25], ["Ag", "4e", 0, 0, 0.3365], ["Ag", "4f", 0, 0.5, 0.5792], ["In", "4e", 0, 0, 0.166], ["Al", "2b", 0, 0, 0.5], ["Al", "2d", 0, 0.5, 0.75], ["Al", "4f", 0, 0.5, 0.0804], ["Se", "8g", 0.2134, 0.2517, 0.4601], ["Se", "8g", 0.2269, 0.2609, 0.12], ["Se", "8g", 0.2319, 0.2677, 0.7902]], "relaxed_in": "r²SCAN+rVV10", "starting_structure": "a guess, made by putting other elements into another crystal's structure, and relaxing or resizing it with learned potentials", "slab": {"atoms": 120, "thickness_A": 22.4, "surface_cell": {"a": 6.02, "b": 22.74, "gamma": 97.6}}}, "ground_state": {"method": "r²SCAN+rVV10", "program": "dft", "energy_above_hull_meV_per_atom": 1, "magnetic_order": "none"}, "notes_on_the_results": {"notes": ["Relaxing forms new Ag–Ag bonds of 2.93 Å.", "It moves Ag atoms by up to 1.4 Å, so the values are of a face that has rearranged, and may no longer end as it was cut.", "Another cut of this face gives 0.54 J/m², as the mean of its two sides."]}, "run_times": {"this_property": ["The learned potential PET-OMat, first guess at the structure, which DFT may not use (24 atoms): 9 s on 4 vCPUs (AMD EPYC).", "The learned potential PET-OMat, screening and relaxations of candidate slabs, 4 runs: from 84 s (at most 128 atoms, 1 face) to 13 min (at most 128 atoms, 13 faces) on 16 vCPUs, summing to 19 min.", "r²SCAN+rVV10 single point, 21 runs: from 20 s (72 atoms, 2 k-points, cell with vacuum) to 4.4 min (120 atoms, 6 k-points, cell with vacuum) on 16 vCPUs, summing to 32 min.", "r²SCAN+rVV10 single point, 2 runs (24 atoms): 93 s (24 k-points) and 2.2 min (36 k-points) on 4 vCPUs (Intel Xeon).", "r²SCAN+rVV10 relaxation in a fixed cell, 10 runs (cell with vacuum): from 60 s (48 atoms, 3 k-points, 5 steps) to 4.5 min (120 atoms, 3 k-points, 7 steps) on 16 vCPUs, summing to 25 min.", "r²SCAN+rVV10 single point with band energies, 5 runs (cell with vacuum): from 3.9 min (72 atoms, 8 k-points, bands at 11 k-points) to 9.4 min (120 atoms, 6 k-points, bands at 17 k-points) on 16 vCPUs (Intel Xeon), summing to 35 min.", "r²SCAN+rVV10 single point with band energies (24 atoms, 25 k-points, bands at 1 k-point): 54 s on 4 vCPUs (Intel Xeon).", "HSE06 single point with band energies (24 atoms, 25 k-points, bands at 1 k-point): 1.7 min on 32 vCPUs (Intel Xeon).", "HSE06 single point, 5 runs (2 k-points, cell with vacuum): from 2.3 min (72 atoms) to 4.9 min (48 atoms) on 16 vCPUs, summing to 18 min.", "Together these used 36 vCPU-hours.", "These runs were for 5 cuts of its faces together."]}}